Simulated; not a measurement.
{"formula": "Cs2OsF6", "space_group": "P-3m1", "property": "relaxed structure and formation energy", "method": {"name": "r²SCAN", "program": "our DFT code", "known_error": "On oxides and halides in our tests, it missed measured formation enthalpies by 0.07 eV per atom and volumes by 1% on average. Its competing phases and elements may have used any of our builds. Put on one zero, their energies agreed within 0.13 meV per atom in nine of ten, but about one magnetic run in fifty ended in another state."}, "notes": ["A learned potential took the relaxation's first steps, and DFT finished it. No distortion of lower symmetry was looked for, except any that an order of spins or orbitals brings, so the crystal may be unstable against one.", "The values with spin–orbit coupling rest on a further run, with no atom moved and the spins started along c. All the others leave it out. In our tests on six compounds, our DFT code and VASP differed by 0.01 eV per atom on average in the coupling's effect on the formation energy.", "The hull is built from a list of measured and predicted phases of these elements, in the same method. Most of those were relaxed by a learned potential and then loosely by DFT, which in a few left the potential's cell as it was.", "In our tests the cohesive energies of 22 transition metals missed by 0.4 eV per atom on average, and a compound carries its elements' errors in proportion.", "The formation energy is relative to bcc Cs, hcp Os and F₂ molecules.", "Our list of phases has no other structure of this formula, so none was compared.", "Its gap is called direct or indirect in the zone of the magnetic cell, which is 4 times as large as the crystal's primitive cell and folds its bands.", "The magnetic orders were compared without spin–orbit coupling, which is strong on Os, and can change which is lowest.", "r²SCAN can choose the wrong magnetic order, or give one to a crystal that really has none."], "caution": "Some of these results are doubtful; see the notes after them.", "structure": {"cell": {"a": 6.263, "c": 4.978}, "sites": [["Cs", "2d", "1/3", "2/3", 0.2943], ["Os", "1a", 0, 0, 0], ["F", "6i", 0.1505, 0.8495, 0.7841]], "relaxed_in": "r²SCAN", "before_relaxation": {"source": "a calculated one, made by putting other elements into a structure from the Materials Project or the Crystallography Open Database and relaxing it with the learned potential PET-OMat", "space_group": "P-3m1", "cell": {"a": 6.37, "c": 5.109}, "sites": [["Cs", "2d", "1/3", "2/3", 0.2988], ["Os", "1a", 0, 0, 0], ["F", "6i", 0.1508, 0.8492, 0.7886]]}}, "values": {"formation_energy_eV_per_atom": -2.539, "energy_above_hull_meV_per_atom": 0, "cohesive_energy_eV_per_atom": 4.18, "band_gap_eV": 0.76, "gap_is_direct": true, "least_direct_gap_eV": 0.76, "density_g_per_cm3": 5.6, "volume_Å3_per_atom": 18.79, "magnetic_order": "antiferromagnetic", "kind_of_order_is_decided_in_this_method": false, "net_moment_μB_per_formula_unit": 0.0, "formation_energy_with_spin_orbit_eV_per_atom": -2.551, "band_gap_with_spin_orbit_eV": 0.76, "dimensions_of_bonding": 3, "is_polar": false, "nearest_neighbours_Å": {"Os–F": 1.95, "Cs–F": 3.14}, "neighbours": {"Cs": "12 F (3 at 3.14, 6 at 3.16 and 3 at 3.22 Å) [CsF₁₂ anticuboctahedron]", "Os": "6 F at 1.95 Å [OsF₆ octahedron]", "F": "1 Os at 1.95 Å and 4 Cs (1 at 3.14, 2 at 3.16 and 1 at 3.22 Å)"}, "shortest_distances_of_other_pairs_Å": {"Cs–Os": 3.9}, "lowest_mixture_of_other_formulas": [{"formula": "Cs3OsF7", "space_group": "P4/mbm", "share_of_atoms": 0.667, "formation_energy_eV_per_atom": -2.595, "structure_is_from": "Alexandria"}, {"formula": "CsOsF6", "space_group": "R-3", "share_of_atoms": 0.323, "formation_energy_eV_per_atom": -2.431, "structure_is_by_analogy": true}, {"formula": "Os", "share_of_atoms": 0.01}], "energy_above_that_mixture_meV_per_atom": -24}, "notes_on_the_results": {"notes": ["The relaxed crystal is itself among the listed phases, one built by analogy with a form of Cs₂ReF₆.", "The magnetic order is undecided, since the lowest states are too close to rank with confidence.", "In its magnetic order, a distortion strains the crystal by up to 1.7% and shifts atoms by up to 0.10 Å, which is averaged out in the structure that is given. Before that averaging, Os has 6 F (2 at 1.92 and 4 at 1.98 Å).", "Without a U, the gap in r²SCAN of a compound with moments on an open d shell can be several times too narrow.", "By the formula's charges, its Os has four 5d electrons, and in an octahedron spin–orbit coupling usually leaves such an ion with no moment (J = 0). So the real crystal may well have no moments on Os, and no order of them. In our tests K₂OsBr₆ and Ba₂YIrO₆ kept their moments even with the coupling, though both are really non-magnetic (Warzanowski et al., doi:10.1103/PhysRevB.108.125120, 2023; and Hammerath et al., arXiv:1707.06027, 2017)."]}, "run_times": {"relaxation_and_ground_state": ["Our DFT code, r²SCAN single point, 6 runs (spin-polarised): from 6 s (9 atoms, 80 k-points, light settings) to 15 s (9 atoms, 384 k-points, light settings) on 4 vCPUs (AMD EPYC), summing to 59 s.", "Our DFT code, r²SCAN single point (9 atoms, 640 k-points, spin-polarised): 18 s on 16 vCPUs (AMD EPYC).", "Our DFT code, r²SCAN relaxation (9 atoms, 252 k-points, spin-polarised, 6 steps): 37 s on 16 vCPUs (Intel Xeon).", "Our DFT code, r²SCAN single point, 3 runs (9 atoms, light settings): from 5 s (150 k-points) to 7 s (80 k-points, spin-polarised) on 4 vCPUs (AMD EPYC), summing to 18 s.", "Our DFT code, r²SCAN single point, 8 runs (spin-polarised): from 10 s (18 atoms, 72 k-points, light settings) to 62 s (36 atoms, 96 k-points, light settings) on 16 vCPUs (AMD EPYC), summing to 4.2 min.", "Our DFT code, r²SCAN relaxation, 3 runs (spin-polarised): from 16 s (18 atoms, 60 k-points, 6 steps) to 3.2 min (36 atoms, 40 k-points, 15 steps) on 16 vCPUs (AMD EPYC), summing to 3.9 min.", "Our DFT code, r²SCAN single point with band energies, 3 runs (36 atoms, spin-polarised): from 29 s (24 k-points, bands at 13 k-points) to 2.6 min (96 k-points, bands at 154 k-points) on 16 vCPUs (AMD EPYC), summing to 4.6 min.", "Our DFT code, r²SCAN+SOC single point with band energies (36 atoms, 24 k-points, bands at 13 k-points): 1.7 min on 16 vCPUs (AMD EPYC).", "Together these used 4.2 vCPU-hours."]}}